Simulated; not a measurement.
{"formula": "CaWO4", "space_group": "I4_1/a", "property": "point defect", "of": {"defect": "O vacancy"}, "method": {"name": "HSE06 supercell at one k-point, with the atoms held where r²SCAN left them after a search in PBEsol, and corrected for its size", "program": "VASP 6.6.1, with our DFT code for the band gap and the permittivities, and pydefect 0.10.1 for the correction", "known_error": "Seven anion vacancies' levels were 0.5 eV from measured ones on average."}, "notes": ["Charges from +2 to 0 were calculated, in a supercell of 60 atoms whose images lie 10.0 Å apart. There, at one mean-value k-point, away from Γ, VASP relaxed five defect structures with PBEsol, and then, with r²SCAN, the best at each charge that the defect held. A relaxation stops, often at its first step in the second functional, once it is predicted to gain under 4 meV more in the first or 8 meV in the second, and that gain is counted. One that runs out of steps may have up to 50 meV left. The size correction (after Kumagai and Oba) uses a static permittivity of 9.3 to 10.9 by axis.", "In such a compound of W, HSE06's gap may be too wide as well as too narrow, and the levels' depths err with it.", "The remaining notes are on the crystal's structure and ground state.", "In a wide-gap oxide of Ti, V, Nb, Ta, Mo or W, the gap in r²SCAN is typically 0 to 15% below the measured edge of absorption, by our tests."], "caution": "Some of these results are doubtful; see the notes after them.", "values": {"host_band_gap_eV": 5.69, "stable_charges": [2, 1, 0], "further_charges_may_be_stable": true, "transition_levels": [{"charges": "+2/+1", "above_valence_band_eV": 2.51, "below_conduction_band_eV": 3.18}, {"charges": "+1/0", "above_valence_band_eV": 3.62, "below_conduction_band_eV": 2.06}]}, "structure": {"origin_choice": 2, "cell": {"a": 5.243, "c": 11.342}, "sites": [["Ca", "4a", 0, 0.25, 0.125], ["W", "4b", 0, 0.25, 0.625], ["O", "16f", 0.1533, 0.0086, 0.711]], "relaxed_in": "r²SCAN", "starting_structure": "a measured one from the Crystallography Open Database"}, "ground_state": {"method": "r²SCAN", "program": "our DFT code", "energy_above_hull_meV_per_atom": 0, "magnetic_order": "none"}, "notes_on_the_results": {"notes": ["VASP then ran HSE06 on three of the defect's structures and on the perfect cell, with the atoms held. Those are the states that were stable in r²SCAN or might become so, and the hybrid hasn't tested any other charge. The valence-band top is the perfect cell's highest level, moved by r²SCAN's step from its k-point to the true top, and the gap of 5.7 eV is HSE06's by our DFT code. These values leave out spin–orbit coupling, which narrows the ground state's gap by 0.04 eV.", "As the Fermi level rises through the gap, the defect's charge goes from +2 to +1, then 0. (+2/+1) lies 2.51 eV above the valence-band top and 3.18 eV below the conduction-band bottom. (+1/0) lies 3.62 eV above the valence-band top and 2.06 eV below the conduction-band bottom. No negative state was found to be stable in the gap.", "Counting from the valence-band top, the study from r²SCAN's energies, in the same gap, has (+2/+1) at 2.44 eV; (+1/0) at 3.63 eV.", "At a charge of +2, its nearest W (at first 1.79 Å away) moves about 0.1 Å outwards. At a charge of +1, with one unpaired electron and 82% of the atoms' spin on one W, its nearest W (at first 1.79 Å away) moves about 0.05 Å outwards. At a charge of 0, its nearest W (at first 1.79 Å away) moves by under 0.05 Å on average.", "No run was made at a negative charge, since the search stops where PBEsol shows no level of the defect's own for more electrons, so such a state isn't ruled out.", "The remaining notes are on the crystal's structure and ground state.", "An estimate puts this formula's other structure higher. It rests on a stored DFT result in our DFT code's r²SCAN+rVV10, shifted by a fit to the scale of our DFT code's r²SCAN. Only the shift depends on a structure that a learned potential relaxed."]}, "run_times": {"this_property": ["Our DFT code, r²SCAN single point (12 atoms, 75 k-points): 6 s on 4 vCPUs (AMD EPYC).", "Our DFT code, HSE06 single point with band energies (12 atoms, 32 k-points, bands at 1 k-point): 16 s on 16 vCPUs (AMD EPYC).", "Our DFT code, r²SCAN single point with band energies (12 atoms, 128 k-points, bands at 4 k-points): 9 s on 4 vCPUs (AMD EPYC).", "Our DFT code, r²SCAN DFPT Γ-point phonons, permittivity and Born charges with their ground state (12 atoms, 75 k-points, further k-points of its own for the field's response): 15 s on 16 vCPUs (AMD EPYC).", "pydefect, finite-size charge corrections, 8 runs: 2 to 3 s each on 4 vCPUs (AMD EPYC), summing to 19 s.", "Its runs, timed or not, include those on the perfect crystal, and the semilocal search for the defect's structures."]}}